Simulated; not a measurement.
{"formula": "Ag3Sn2Si3P6", "space_group": "I-43m", "property": "piezoelectric response", "method": {"name": "r²SCAN, from the Berry phases and stresses of strained cells, the Born charges and the vibrations at Γ, at 0 K", "program": "dft", "known_error": "In our tests of r²SCAN on three crystals like wurtzite, d₃₃ was 2 to 20% from the measured one, and a soft crystal's coefficients, or those whose electrons' and atoms' parts largely cancel, can be much further off."}, "notes": ["The coefficients are the independent ones of one domain, in Voigt's notation, with x along a and y in the plane of a and b. e is for a held strain, and d for a free crystal.", "The values leave out spin–orbit coupling."], "caution": "Some of these results are doubtful; see the notes after them.", "structure": {"cell": {"a": 10.407}, "sites": [["Ag", "12e", 0.1966, 0, 0], ["Sn", "8c", 0.2053, 0.2053, 0.2053], ["Si", "12d", 0.25, 0.5, 0], ["P", "24g", 0.1257, 0.1257, 0.6266]], "relaxed_in": "r²SCAN", "starting_structure": "a measured one from the Crystallography Open Database"}, "values": {"largest_longitudinal_e_C_per_m2": 0.07, "largest_longitudinal_d_pC_per_N": 0.7, "largest_shear_d_pC_per_N": 1.2, "size_of_hydrostatic_d_pC_per_N": 0.0, "largest_longitudinal_g_mV_m_per_N": 3.2, "largest_thickness_coupling_k2_percent": 0.0, "largest_shear_thickness_coupling_k2_percent": 0.0, "largest_clamped_film_e31f_C_per_m2": 0.06, "largest_harvesting_figure_GPa": 0.0, "e_C_per_m2": {"e14": 0.06}, "d_pC_per_N": {"d14": 1.2}, "elastic_constants_GPa": {"C11": 110, "C12": 59.6, "C44": 52.2}}, "ground_state": {"method": "r²SCAN", "program": "dft", "energy_above_hull_meV_per_atom": 0, "magnetic_order": "none"}, "notes_on_the_results": {"notes": ["The longitudinal e is largest in size along [111], at +0.07 C/m². Of that, +0.54 comes from the electrons with the atoms held, and −0.47 from the atoms' shifts.", "A plate's most nearly longitudinal thickness vibration has a coupling k² of under 0.1%, however the plate is cut. A shear thickness vibration's k² is under 0.1% in any cut.", "In a film that its substrate holds in the plane, the transverse coefficient e₃₁,f, which is the charge on its faces for a stretch in the plane, is up to 0.06 C/m² in size, with the film's normal along [001]. With that normal, e₃₁,f is −0.06 C/m² for a stretch along (x, y, z) = (0.71, −0.71, 0.00), against +0.06 for one across that. Of the −0.06, −0.47 comes from the electrons with the atoms held, and +0.41 from the atoms' shifts. The harvesting figure e₃₁,f²/ε is under 0.1 GPa.", "In size, the largest longitudinal d is 0.7 pC/N, along [111]. The largest voltage coefficient g of a plate with electrodes on its faces, which is d over the free crystal's permittivity, both along its normal, is 3.2 mV m/N, along [111]. The largest shear coefficient of any cut is 1.2 pC/N in size, with the field along [001], and the shear in the plane normal to the field. The crystal isn't polar, so an equal pressure on all sides gives no polarisation.", "No total e here reaches 0.1 C/m², and two programs' values can differ by 0.02 C/m², so e and the figures that follow from it are rough.", "The remaining notes are on the crystal's structure and ground state.", "In r²SCAN, a gap as narrow as this crystal's is often half the real one, or less."]}, "run_times": {"this_property": ["r²SCAN DFPT Γ-point phonons, permittivity and Born charges with their ground state (28 atoms, 4×4×4 k-mesh, further k-points of its own for the field's response): 6.2 min on 16 vCPUs (AMD EPYC).", "r²SCAN single point with Berry-phase polarisation, 3 runs (28 atoms, 5×5×5 k-mesh): 83 s to 2.6 min each on 16 vCPUs (AMD EPYC), summing to 6.4 min.", "Together these used 3.4 vCPU-hours."]}}